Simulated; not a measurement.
{"formula": "NiTeO2", "space_group": "P1", "property": "Bader charges", "method": {"name": "r²SCAN+U (U = 2.4 eV on Ni), with Bader's analysis of the density", "program": "our DFT code", "known_error": "In our tests on over 100 crystals, our DFT code's and VASP's mean charges of an element differed by 0.01 e in the median, and by about 0.3 e at most, in perchlorates, where our DFT code's match a calculation with all the electrons."}, "notes": ["Sites are numbered by element in the order of the structure's list, and are given only where an element's atoms differ by 0.05 e or more.", "A Bader charge is not an oxidation state: in a salt it's usually smaller, and in an alloy it also counts how the atoms share the space.", "Our own script averages the atoms' charges, and gives any maximum of the density on a bond between two like atoms of a non-metal or metalloid to those atoms.", "The values leave out spin–orbit coupling.", "The remaining notes are on the crystal's structure and ground state.", "In our tests on oxides of divalent Mn or Ni, the gap in r²SCAN with a U was mostly too narrow, by up to 1.8 eV.", "r²SCAN+U can choose the wrong magnetic order, or give one to a crystal that really has none."], "structure": {"cell": {"a": 4.835, "b": 5.254, "c": 5.589, "alpha": 71.31, "beta": 82.61, "gamma": 83.16}, "sites": [["Ni", "1a", 0, 0, 0], ["Ni", "1a", 0.0991, 0.7383, 0.5515], ["Te", "1a", 0.3073, 0.4176, 0.0974], ["Te", "1a", 0.6526, 0.0532, 0.652], ["O", "1a", 0.0189, 0.6035, 0.2592], ["O", "1a", 0.089, 0.3988, 0.8409], ["O", "1a", 0.1999, 0.0575, 0.2625], ["O", "1a", 0.3121, 0.8461, 0.7969]], "relaxed_in": "r²SCAN+U (U = 2.4 eV on Ni)", "starting_structure": "a calculated one from the Alexandria database"}, "values": {"mean_charges_e": {"Ni": 1.17, "Te": 1.28, "O": -1.22}, "charges_of_unlike_sites_e": {"Te1": 2.28, "Te2": 0.28, "O1": -1.22, "O2": -1.22, "O3": -1.26, "O4": -1.19}, "mean_basin_volumes_Å3": {"Ni": 11.8, "Te": 26.8, "O": 13.9}}, "ground_state": {"method": "r²SCAN+U", "program": "our DFT code", "energy_above_hull_meV_per_atom": 215, "magnetic_order": "antiferromagnetic"}, "run_times": {"this_property": ["Our DFT code, r²SCAN+U single point with Bader charges (16 atoms, 168 k-points, spin-polarised): 2.1 min on 16 vCPUs (Intel Xeon)."]}}